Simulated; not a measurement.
{"formula": "Eu3In2O7", "space_group": "Cmc2_1", "property": "relaxed structure and formation energy", "method": {"name": "r²SCAN", "program": "dft", "known_error": "On oxides and halides in our tests, it missed measured formation enthalpies by 0.07 eV per atom and volumes by 1% on average. Its competing phases and elements may have used any of our builds. Put on one zero, their energies agreed within 0.13 meV per atom in nine of ten, but about one magnetic run in fifty ended in another state."}, "notes": ["A learned potential took the relaxation's first steps, and DFT finished it. No distortion of lower symmetry was looked for, except any that an order of spins or orbitals brings, so the crystal may be unstable against one.", "The hull is built from a list of measured and predicted phases of these elements, in the same method. Most of those were relaxed by a learned potential and then loosely by DFT, which in a few left the potential's cell as it was.", "The states at the Fermi level are averaged over about 0.1 eV.", "A label such as Eu1 counts that element's sites, in the structure's order.", "Our list of phases has no other structure of this formula, so none was compared.", "r²SCAN can make the volume of a compound of divalent Eu 5% too small. It also binds trivalent Eu too weakly, by about 0.6 eV for each Eu atom beyond its usual error, in our test against measurement.", "r²SCAN can choose the wrong magnetic order in a metal."], "caution": "Some of these results are doubtful; see the notes after them.", "structure": {"cell": {"a": 20.1, "b": 5.731, "c": 5.941}, "sites": [["Eu", "4a", 0, 0.2301, 0], ["Eu", "8b", 0.1893, 0.2405, 0.1201], ["In", "8b", 0.0997, 0.2574, 0.5595], ["O", "4a", 0, 0.3766, 0.6155], ["O", "8b", 0.0785, 0.0576, 0.2513], ["O", "8b", 0.1282, 0.4476, 0.8568], ["O", "8b", 0.2057, 0.144, 0.5123]], "relaxed_in": "r²SCAN", "before_relaxation": {"source": "a guess, made by putting other elements into another crystal's structure, and relaxing or resizing it with learned potentials", "space_group": "Cmc2_1", "cell": {"a": 20.059, "b": 5.729, "c": 5.962}, "sites": [["Eu", "4a", 0, 0.2354, 0], ["Eu", "8b", 0.1891, 0.2432, 0.1219], ["In", "8b", 0.0999, 0.2544, 0.5588], ["O", "4a", 0, 0.3745, 0.6141], ["O", "8b", 0.0786, 0.0609, 0.2479], ["O", "8b", 0.1274, 0.4457, 0.8578], ["O", "8b", 0.2054, 0.1422, 0.5088]]}}, "values": {"formation_energy_eV_per_atom": -2.633, "energy_above_hull_meV_per_atom": 0, "cohesive_energy_eV_per_atom": 5.24, "band_gap_eV": 0.0, "states_at_fermi_level_per_eV_per_atom": 1.0, "unenhanced_sommerfeld_coefficient_mJ_per_K2_per_mol_of_atoms": 2.35, "density_g_per_cm3": 7.74, "volume_Å3_per_atom": 14.26, "magnetic_order": "ferromagnetic", "kind_of_order_is_decided_in_this_method": false, "net_moment_μB_per_formula_unit": 19.0, "dimensions_of_bonding": 3, "is_polar": true, "nearest_neighbours_Å": {"In–O": 2.14, "Eu–O": 2.3}, "neighbours": {"Eu1": "8 O at 2.36 to 2.99 Å [1 more O at 3.54 Å]", "Eu2": "6 O at 2.30 to 2.58 Å [EuO₆ octahedron, uneven bonds, angles 72 to 113°]", "In": "6 O at 2.14 to 2.24 Å [InO₆ octahedron, angles 85 to 97°]", "O1": "2 In at 2.14 Å and 2 Eu at 2.36 and 2.43 Å", "O2": "2 In at 2.18 and 2.20 Å and 3 Eu (1 at 2.39, 1 at 2.58 and 1 at 2.72 Å)", "O3": "2 In at 2.15 Å and 3 Eu (1 at 2.32, 1 at 2.58 and 1 at 2.99 Å)", "O4": "1 In at 2.24 Å and 3 Eu (1 at 2.30, 1 at 2.32 and 1 at 2.42 Å)"}, "shortest_distances_of_other_pairs_Å": {"Eu–In": 3.17, "Eu–Eu": 3.76}, "lowest_mixture_of_other_formulas": [{"formula": "Eu3O4", "space_group": "Pnma", "share_of_atoms": 0.583, "formation_energy_eV_per_atom": -3.175, "structure_is_from": "the Materials Project"}, {"formula": "In2O3", "space_group": "Ia-3", "share_of_atoms": 0.417, "formation_energy_eV_per_atom": -1.851, "structure_is_from": "the Materials Project"}], "energy_above_that_mixture_meV_per_atom": -10}, "notes_on_the_results": {"notes": ["Through its 8 O, Eu1 shares faces with 2 In, edges with 4 Eu and 4 In, and corners with 6 Eu and 2 In. Through its 6 O, Eu2 shares a face with 1 In, edges with 1 Eu and 2 In, and corners with 10 Eu (Eu–O–Eu 109 to 156°) and 2 In. Through its 6 O, In shares faces with 2 Eu, edges with 4 Eu, and corners with 3 Eu and 5 In (In–O–In 138 to 146°).", "The formation energy is relative to distorted bcc Eu (antiferromagnetic in r²SCAN), tetragonal In and O₂ molecules.", "The relaxed crystal is itself among the listed phases, one built by analogy.", "Its Eu has a moment of about 6 μB, which marks it as trivalent, or nearly so. The real trivalent ion has no moment in its ground state, since its orbital moment, which is left out here, cancels its spin. r²SCAN also puts its one empty majority-spin 4f level at or just above the Fermi level, which closes any real gap or makes it far too narrow.", "The magnetic order is undecided, since the lowest states are too close to rank with confidence.", "Any gap is under 0.05 eV. Its Fermi level lies less than 0.1 eV above a gap of about 0.4 eV, with 2 electrons between them for every 24 atoms. r²SCAN puts europium's filled 4f states too high, which often closes a gap, and then makes its magnetic order unreliable. In that functional the crystal's electrons nearly fill whole bands, so the real one may well be a semiconductor."]}, "run_times": {"relaxation_and_ground_state": ["The learned potential PET-OMat, first guess at the structure, which DFT may not use (24 atoms): 12 s on 4 vCPUs (Intel Xeon).", "r²SCAN single point (24 atoms, 36 k-points, spin-polarised): 65 s on 4 vCPUs (Intel Xeon).", "r²SCAN single point, 24 runs (spin-polarised): from 11 s (24 atoms, 75 k-points, light settings) to 3.2 min (24 atoms, 280 k-points) on 16 vCPUs, summing to 24 min.", "r²SCAN relaxation, 5 runs (24 atoms, spin-polarised): from 96 s to 4.5 min (both of those: 160 k-points, 5 steps) on 16 vCPUs (Intel Xeon), summing to 14 min.", "r²SCAN single point with band energies, 2 runs (24 atoms, 280 k-points, spin-polarised): 84 s (bands at 148 k-points) and 1.8 min (bands at 15 k-points) on 16 vCPUs.", "Together these used 11 vCPU-hours."]}}